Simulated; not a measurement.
{"material": "amorphous Si₃₅Al₃₁B₂₀P₁₄ oxide", "nominal_atomic_percent": {"Al": 11.01, "B": 7.1, "O": 64.48, "P": 4.97, "Si": 12.43}, "how_its_cells_were_made": "The learned potential PET-MAD-S 1.6 cooled 6 melts of about 101 atoms (starting temperature 3900 to 4400 K) at 110 to 120 K/ps, with its pressure corrected to DFT's, to 45% of their starting temperature, and then to 300 K in a few ps. VASP, in r²SCAN+rVV10 without spin, then relaxed each glass's atoms and volume at 0 K. Springs kept the hot anions from pairing. So fast a quench leaves more disorder than a real glass has, and the composition may really crystallise or unmix.", "caution": "Some of these results are doubtful; see the notes after them.", "cell": "Number 6 of 6. One cell's values scatter about the glass's.", "atoms_in_the_cell": {"Al": 12, "B": 7, "O": 67, "P": 5, "Si": 13}, "structure": {"method": "A learned potential's quench, last relaxed in r²SCAN+rVV10 by our DFT code.", "cubic_cell_side_angstrom": 11.44, "positions_angstrom": {"Al": [[5.86, 0.95, 5.57], [6.6, 9.54, 1.46], [5.28, 9.11, 10.33], [5.14, 0.92, 8.48], [8.53, 3.14, 3.01], [10.59, 5.47, 8.9], [10.39, 9.55, 5.59], [1.44, 3.79, 10.32], [7.01, 4.86, 1.54], [0.57, 3.94, 6.53], [7.23, 5.18, 4.98], [10.68, 2.32, 10.1]], "B": [[8.46, 1.61, 5.46], [1.33, 0.65, 9.99], [5.03, 3.5, 4.64], [6.75, 0.08, 10.76], [0.98, 4.8, 1.46], [5.81, 6.23, 10.96], [4.61, 5.57, 3.04]], "O": [[9.36, 7.71, 11.03], [5.07, 2.42, 7.62], [10.96, 5.42, 7.05], [3.78, 6.7, 3.14], [3.7, 0.49, 9.37], [7.74, 3.16, 1.37], [11.37, 6.87, 9.54], [0.88, 11.43, 8.92], [8.98, 10.37, 4.74], [0.2, 3.43, 4.9], [4.93, 2.17, 4.68], [1.65, 4.09, 0.57], [3.7, 9.13, 6.89], [10.15, 3.79, 2.9], [2.73, 9.17, 3.29], [4.42, 0.52, 0.38], [6.41, 0.48, 9.54], [9.85, 7.63, 2.03], [0.82, 7.6, 3.02], [7.5, 0.85, 0.16], [7.34, 1.54, 6.21], [10.81, 9.45, 9.63], [8.39, 1.85, 4.1], [2.14, 4.55, 6.62], [9.83, 2.15, 0.15], [5.06, 8.92, 1.96], [7.87, 3.12, 10.13], [7.68, 10.47, 2.51], [9.03, 3.33, 7.72], [0.17, 5.86, 1.15], [10.88, 5.71, 4.39], [8.9, 5.45, 9.2], [2.65, 6.87, 7.82], [1.02, 1.99, 10.19], [2.0, 0.04, 11.04], [2.49, 4.62, 9.26], [0.1, 2.6, 7.47], [6.48, 11.01, 4.59], [7.32, 8.68, 4.14], [4.44, 4.44, 3.86], [1.88, 7.89, 5.48], [4.84, 8.61, 4.5], [6.76, 4.45, 8.16], [6.28, 5.1, 11.23], [6.48, 10.17, 11.23], [3.74, 9.78, 10.7], [0.32, 8.3, 0.39], [5.38, 7.39, 10.68], [4.45, 5.07, 7.58], [8.66, 5.54, 5.79], [6.26, 6.65, 5.05], [10.6, 10.33, 7.11], [0.3, 9.73, 4.49], [6.31, 8.83, 6.4], [1.3, 9.07, 7.84], [5.56, 5.62, 2.12], [10.12, 7.8, 5.84], [8.46, 5.82, 1.07], [5.95, 4.07, 5.68], [5.64, 9.36, 8.71], [5.21, 11.3, 6.95], [1.07, 4.49, 2.84], [7.52, 4.53, 3.39], [11.18, 4.05, 9.81], [7.52, 8.08, 1.21], [9.91, 1.28, 8.94], [9.68, 1.44, 6.07]], "P": [[3.55, 11.32, 10.82], [11.28, 4.34, 3.76], [7.68, 10.28, 4.01], [8.77, 7.29, 0.96], [6.17, 8.14, 5.05]], "Si": [[2.88, 5.26, 7.84], [8.16, 4.08, 8.85], [10.9, 8.08, 10.45], [10.03, 2.04, 7.52], [0.14, 10.09, 8.34], [4.07, 8.31, 3.05], [8.24, 2.29, 0.03], [5.14, 9.67, 7.26], [0.02, 7.37, 1.68], [5.52, 3.92, 7.34], [10.11, 6.22, 5.81], [2.35, 8.22, 7.0], [1.4, 8.66, 4.12]]}}, "density": {"method": "The volume that VASP's r²SCAN+rVV10 gave after the learned potential's quench.", "known_error": "It was 4% from the measured density (root mean square) in 45 oxide glasses and dense films.", "g_per_cm3": 2.21}, "thermal_conductivity": {"method": "Calculated by the harmonic theory of Allen and Feldman, in r²SCAN+rVV10 without spin, by our plane-wave PAW DFT code. That relaxed the cell's atoms again at its volume, to 0.003 eV/Å, and found its force constants by perturbation theory, at 500 eV and Γ. They were interpolated to 4×4×4 wavevectors, with the long-ranged forces of the Born charges. A mode's diffusivity sums its couplings to the others by the heat flux, and we gave that sum's delta function a Gaussian's standard deviation of 1.5 meV, which is four spacings of the lower half of the modes. The modes have Bose–Einstein statistics, and the structure is frozen at every temperature. Anharmonicity, the long free paths of sound waves, any electrons' heat and a film's interfaces are left out.", "known_error": "It usually reads low, and it failed its check on films. For about 55 bulk oxide glasses at room temperature, it gave a median 0.8 of the measured value, and 0.65 to 1.1 for eight in ten. About a quarter of those were measured as diffusivities, which we multiplied by our own heat capacities. For 19 oxide and nitride films the median was 0.8 too, but that range was 0.5 to 1.6, and it predicted the changes between one laboratory's films no better than assuming none. In–Zn and In–Ga–Zn oxides read 0.45 to 0.75, and no oxide of Hf or Zr could be checked. Other temperatures are nearly unchecked, and the cold values can be much lower still, as Si₃N₄'s was at 100 K.", "at_300_k_w_per_m_k": 0.726, "along_x_y_and_z_at_300_k_w_per_m_k": [0.701, 0.686, 0.792], "by_temperature_w_per_m_k": {"100 K": 0.365, "150 K": 0.504, "200 K": 0.602, "250 K": 0.673, "300 K": 0.726, "400 K": 0.799, "500 K": 0.844, "600 K": 0.874}}, "dielectric_response": {"method": "Perturbation theory in r²SCAN+rVV10 by our DFT code, on a shifted 2×2×2 mesh, with the ions' part from the harmonic modes at Γ. One soft mode can dominate that part in a cell.", "known_error": "These weren't themselves checked against measurements. In 356 oxide cells both constants were a median 2% above those of a method in VASP, whose static constant erred by about 25% against measured oxides. That one was 1.6 to 1.8 times too high for five of nine films with much La or Zr, and only 0.4 to 0.6 of the four highest measured constants, those of Nb₂O₅, SrTa₂O₆, LaLuO₃ and a bismuth borate.", "electronic_dielectric_constant": 2.17, "static_dielectric_constant": 4.16, "mean_born_charges_e": {"Al": 2.69, "B": 2.17, "O": -1.57, "P": 3.31, "Si": 3.17}}, "notes_on_the_results": {"caution": ["In this cell, as last relaxed in r²SCAN+rVV10 by our DFT code, boron has only two neighbours within 2 Å at 1 of 7 sites. The learned potential's fast quench often leaves such atoms, which a real glass needn't have. In r²SCAN+rVV10, cells with them typically have a harmonic mode at 1,800 to 2,100 cm⁻¹, which cells without them lack."]}, "run_times": ["r²SCAN+rVV10 relaxation, perturbation theory with a field and Allen–Feldman sums in our DFT code (104 atoms): 465 s on 16 vCPUs (AMD EPYC)."]}